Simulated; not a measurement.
{"material": "amorphous Y₀.₉Mg₀.₁O₁.₄₅ on 4H-SiC", "family": "amorphous insulators on GaN and silicon carbide", "design": {"channel": "4H-SiC", "host": "Y", "guest": "Mg", "share": 0.1, "nitrogen": 0}, "what": "one cell of amorphous Y₀.₉Mg₀.₁O₁.₄₅", "formula": "Mg4Y36O58", "method": "Quenched from the melt with the learned potential PET-MAD, which also gave the vibrations, and relaxed with its cell in r²SCAN (our DFT code). The gap with vibrations is from one snapshot, so its difference from the gap at rest is noisy. A gap is at Γ. It passes over one filled level for every 20 anions, and up to as many empty ones that are spread over fewer than ten atoms. The optical permittivity is from r²SCAN in VASP.", "check_against_measurements": {"summary": "Barriers for holes were compared with 18 photoemission values from three groups, mostly of simple oxides on GaN. A change of insulator within one group's values was 0.63 eV off, against 1.03 eV for predicting no change, but among the metal oxides alone it was hardly better than predicting no change. Barriers for electrons failed the same check (1.6 eV off, no better than no change), and oxynitrides, the interface's own dipole and the other properties are unchecked.", "properties": {"barrier for holes": {"bar": "missed, with an error in a change of 0.63 eV, where 0.5 was allowed and predicting no change gives 1.03", "least_change_taken_as_resolved": "0.65 eV"}}, "failed": {"barrier for electrons": "an error in a change of 1.63 eV, against a bar of 0.50 and 1.60 for predicting no change"}}, "known_limit": "Against 12 measured cases on GaN and SiC, ten of this method's conduction edges were within about 0.8 eV, as often high as low. MgO's was about 3 eV too low, and that of an oxide of Al and Ti 1.5 eV too high. So a change in the barrier for electrons between insulators was no better than predicting none.", "caveats": ["By our own rule, a cell is partly crystallised if its cations' strongest Bragg peak is over half a perfect crystal's. Glassy ones have 0.15 to 0.4 of it, and some lie between.", "The hybrid's gaps of these glasses can miss those of real films by about 2 eV either way. Silica's is 9.9 eV against a measured 8.9 (Afanas'ev and Stesmans, 2000), and MgO's barriers on GaN are 2.3 eV for holes and 0.1 for electrons, against a measured 1.2 and 2.8 (Supardan and colleagues, 2019)."], "quench_ps": 13.8, "partly_crystallised": false, "density_g_cm3": 4.632, "optical_permittivity_zz": 3.625, "gap_ev": {"r2scan": 3.765, "hse06": 4.74, "dielectric_dependent_pbe0": 5.702, "dielectric_dependent_pbe0_with_vibrations": 5.49}, "cations": {"Mg": {"anions_around": 4.5, "median_bond_angstrom": 2.021}, "Y": {"anions_around": 6.028, "median_bond_angstrom": 2.277}}, "largest_force_left_ev_angstrom": 0.044, "structure_from_learned_potential": {"lattice_angstrom": [[11.503, 0.0, 0.0], [0.0, 11.503, 0.0], [0.0, 0.0, 11.503]], "sites_fractional": [["O", 0.8775, 0.5666, 0.6507], ["O", 0.5726, 0.5433, 0.6427], ["O", 0.5663, 0.0265, 0.4871], ["O", 0.0802, 0.8458, 0.596], ["Y", 0.064, 0.7298, 0.24], ["Y", 0.9151, 0.0857, 0.9088], ["O", 0.1001, 0.7894, 0.8477], ["Y", 0.6888, 0.1223, 0.379], ["Y", 0.2234, 0.2706, 0.7304], ["O", 0.148, 0.1698, 0.8738], ["O", 0.2108, 0.1075, 0.6325], ["Y", 0.7489, 0.3419, 0.8955], ["O", 0.597, 0.2658, 0.0035], ["O", 0.5864, 0.231, 0.2507], ["O", 0.3957, 0.4069, 0.2699], ["Mg", 0.247, 0.5407, 0.7565], ["Y", 0.9789, 0.4406, 0.7463], ["O", 0.321, 0.4254, 0.6475], ["Y", 0.2798, 0.9258, 0.2892], ["Y", 0.5538, 0.1379, 0.8418], ["O", 0.9528, 0.8927, 0.2933], ["O", 0.8251, 0.822, 0.6276], ["Y", 0.5038, 0.8936, 0.1044], ["O", 0.5864, 0.0117, 0.9885], ["Y", 0.5127, 0.6354, 0.9503], ["Y", 0.3397, 0.4215, 0.4606], ["Y", 0.9476, 0.1613, 0.6191], ["O", 0.9068, 0.4618, 0.9265], ["Mg", 0.4286, 0.8556, 0.8058], ["O", 0.2731, 0.2661, 0.1042], ["O", 0.7188, 0.7571, 0.3438], ["Y", 0.013, 0.0666, 0.2459], ["Y", 0.3778, 0.2027, 0.2562], ["Mg", 0.1916, 0.1067, 0.4616], ["Y", 0.5682, 0.851, 0.3983], ["Y", 0.2113, 0.4317, 0.1797], ["Y", 0.2264, 0.086, 0.0318], ["O", 0.8382, 0.156, 0.2636], ["Y", 0.7912, 0.8515, 0.1901], ["O", 0.3426, 0.7603, 0.6853], ["O", 0.4071, 0.7904, 0.9793], ["Y", 0.8706, 0.3373, 0.2113], ["Y", 0.1561, 0.9614, 0.7476], ["Y", 0.2181, 0.7843, 0.9893], ["Y", 0.0276, 0.4917, 0.4805], ["O", 0.0244, 0.0736, 0.458], ["O", 0.5007, 0.9929, 0.7252], ["O", 0.3898, 0.5366, 0.8525], ["O", 0.6504, 0.9784, 0.2509], ["O", 0.0484, 0.3295, 0.6028], ["O", 0.4388, 0.8108, 0.267], ["O", 0.8248, 0.9744, 0.0424], ["O", 0.3084, 0.9576, 0.4734], ["O", 0.7394, 0.4731, 0.1726], ["O", 0.2152, 0.7552, 0.3476], ["Y", 0.692, 0.1257, 0.1033], ["Y", 0.4922, 0.4117, 0.7469], ["O", 0.9756, 0.6567, 0.3958], ["O", 0.7376, 0.039, 0.8065], ["Y", 0.5611, 0.4044, 0.142], ["O", 0.8898, 0.6803, 0.1629], ["O", 0.1972, 0.1031, 0.2881], ["O", 0.8303, 0.72, 0.8558], ["O", 0.8014, 0.059, 0.5286], ["Y", 0.9349, 0.9034, 0.4881], ["Y", 0.6778, 0.9551, 0.6398], ["O", 0.6665, 0.7676, 0.0612], ["O", 0.3842, 0.6176, 0.4608], ["O", 0.4074, 0.2222, 0.7464], ["O", 0.1198, 0.5967, 0.6418], ["O", 0.0369, 0.3823, 0.1455], ["O", 0.4829, 0.5751, 0.129], ["O", 0.6557, 0.5097, 0.9222], ["O", 0.8377, 0.2359, 0.0293], ["O", 0.1807, 0.4644, 0.3697], ["O", 0.981, 0.0224, 0.7424], ["Y", 0.0442, 0.3086, 0.9718], ["Y", 0.4052, 0.0839, 0.5855], ["O", 0.588, 0.7679, 0.8113], ["O", 0.8804, 0.425, 0.3791], ["O", 0.3468, 0.2224, 0.4503], ["O", 0.1565, 0.8895, 0.1355], ["Y", 0.8092, 0.5958, 0.3203], ["O", 0.6392, 0.2857, 0.7578], ["Y", 0.9781, 0.7299, 0.7186], ["Y", 0.71, 0.6647, 0.6878], ["Y", 0.2269, 0.7404, 0.5384], ["Mg", 0.4685, 0.671, 0.6046], ["O", 0.2074, 0.6254, 0.1382], ["O", 0.3843, 0.0333, 0.1589], ["O", 0.0412, 0.1209, 0.0655], ["O", 0.2762, 0.9535, 0.8958], ["Y", 0.7175, 0.8726, 0.9077], ["O", 0.1436, 0.4197, 0.8394], ["O", 0.5941, 0.7833, 0.5693], ["Y", 0.3643, 0.6382, 0.267], ["Y", 0.8069, 0.6021, 0.0057], ["O", 0.9147, 0.26, 0.8002]]}, "structure_after_r2scan": {"lattice_angstrom": [[11.654, 0.095, 0.057], [0.095, 11.384, -0.172], [0.057, -0.172, 11.423]], "sites_fractional": [["O", 0.8819, 0.564, 0.6454], ["O", 0.5712, 0.5417, 0.6416], ["O", 0.5709, 0.0295, 0.4898], ["O", 0.0808, 0.8442, 0.5961], ["Y", 0.0657, 0.7292, 0.2371], ["Y", 0.9127, 0.081, 0.9086], ["O", 0.0984, 0.795, 0.8497], ["Y", 0.6895, 0.126, 0.3823], ["Y", 0.2251, 0.2694, 0.7336], ["O", 0.1464, 0.163, 0.8719], ["O", 0.2145, 0.1053, 0.6326], ["Y", 0.748, 0.3387, 0.8906], ["O", 0.5985, 0.2691, 0.0045], ["O", 0.5857, 0.233, 0.2537], ["O", 0.3913, 0.4106, 0.2696], ["Mg", 0.2449, 0.5393, 0.7587], ["Y", 0.98, 0.442, 0.7484], ["O", 0.3207, 0.4228, 0.6495], ["Y", 0.2804, 0.9239, 0.2875], ["Y", 0.5512, 0.1389, 0.8454], ["O", 0.9539, 0.8934, 0.2889], ["O", 0.8247, 0.8198, 0.6279], ["Y", 0.5076, 0.893, 0.1078], ["O", 0.585, 0.0119, 0.9903], ["Y", 0.5138, 0.6351, 0.9486], ["Y", 0.3336, 0.4231, 0.4619], ["Y", 0.9478, 0.1594, 0.6182], ["O", 0.9042, 0.4592, 0.928], ["Mg", 0.4282, 0.8593, 0.8075], ["O", 0.2743, 0.2631, 0.1041], ["O", 0.7235, 0.7667, 0.3457], ["Y", 0.0136, 0.0674, 0.2493], ["Y", 0.3784, 0.2024, 0.2562], ["Mg", 0.1934, 0.1081, 0.4623], ["Y", 0.5661, 0.8533, 0.3992], ["Y", 0.2062, 0.4294, 0.1814], ["Y", 0.2235, 0.084, 0.0354], ["O", 0.8368, 0.1574, 0.2648], ["Y", 0.7934, 0.8546, 0.19], ["O", 0.3413, 0.7645, 0.6851], ["O", 0.4091, 0.7917, 0.9827], ["Y", 0.8687, 0.3378, 0.2089], ["Y", 0.1571, 0.9641, 0.7495], ["Y", 0.2221, 0.7815, 0.985], ["Y", 0.0214, 0.4956, 0.4842], ["O", 0.0285, 0.0684, 0.458], ["O", 0.5033, 0.9929, 0.7255], ["O", 0.3869, 0.5405, 0.8529], ["O", 0.6489, 0.9811, 0.2498], ["O", 0.0474, 0.329, 0.6011], ["O", 0.4398, 0.8079, 0.2669], ["O", 0.8222, 0.9741, 0.0416], ["O", 0.3176, 0.9588, 0.4691], ["O", 0.7377, 0.475, 0.1736], ["O", 0.2139, 0.7552, 0.3471], ["Y", 0.6916, 0.1263, 0.1042], ["Y", 0.4912, 0.4114, 0.7447], ["O", 0.9752, 0.6659, 0.3989], ["O", 0.7374, 0.0407, 0.8102], ["Y", 0.5613, 0.4044, 0.1483], ["O", 0.8911, 0.6794, 0.1624], ["O", 0.1968, 0.105, 0.2872], ["O", 0.8301, 0.7177, 0.8546], ["O", 0.8036, 0.0569, 0.5266], ["Y", 0.9368, 0.8959, 0.4859], ["Y", 0.6812, 0.9558, 0.639], ["O", 0.6694, 0.7667, 0.0607], ["O", 0.3834, 0.6166, 0.4614], ["O", 0.4064, 0.223, 0.7506], ["O", 0.1201, 0.5961, 0.6453], ["O", 0.0344, 0.3818, 0.146], ["O", 0.4865, 0.5755, 0.1275], ["O", 0.6584, 0.5115, 0.9101], ["O", 0.8347, 0.2353, 0.0275], ["O", 0.1767, 0.4669, 0.3724], ["O", 0.9799, 0.0198, 0.7387], ["Y", 0.0398, 0.306, 0.9697], ["Y", 0.4076, 0.0834, 0.5859], ["O", 0.5876, 0.7669, 0.8109], ["O", 0.8803, 0.4306, 0.3776], ["O", 0.3482, 0.2234, 0.4504], ["O", 0.1579, 0.8874, 0.1346], ["Y", 0.8126, 0.6018, 0.3201], ["O", 0.6359, 0.2815, 0.7539], ["Y", 0.9778, 0.734, 0.7197], ["Y", 0.711, 0.6607, 0.6861], ["Y", 0.2268, 0.7359, 0.5388], ["Mg", 0.4701, 0.6734, 0.6044], ["O", 0.209, 0.6213, 0.1361], ["O", 0.3829, 0.0311, 0.1592], ["O", 0.0387, 0.1215, 0.0666], ["O", 0.2787, 0.9506, 0.8951], ["Y", 0.7156, 0.8725, 0.9069], ["O", 0.1418, 0.4197, 0.8424], ["O", 0.5955, 0.7814, 0.5669], ["Y", 0.3635, 0.6349, 0.2658], ["Y", 0.8026, 0.6031, 0.0052], ["O", 0.9151, 0.2587, 0.7986]]}, "run_times": ["r²SCAN and HSE06 on the channel's crystal in our DFT code (8 atoms): 8 s on 16 vCPUs (Intel Xeon).", "melt, quench and vibrations of the glass with PET-MAD, 6 runs (98 atoms): 1,147 to 1,421 s each on 4 vCPUs (AMD EPYC, Intel Xeon).", "r²SCAN relaxation of the glass in our DFT code, 6 runs (98 atoms): 162 to 300 s each on 16 vCPUs (AMD EPYC, Intel Xeon).", "levels of the glass in our DFT code, once with HSE06 and twice with dielectric-dependent PBE0, 6 runs (98 atoms): 188 to 278 s each on 16 vCPUs (AMD EPYC).", "melt and quench of the insulator on the channel with PET-MAD, 10 runs (273 atoms): 613 to 1,813 s each on 16 vCPUs (AMD EPYC, Intel Xeon).", "r²SCAN relaxation of the stack in our DFT code, 10 runs (369 atoms): 160 to 442 s each on 16 vCPUs (AMD EPYC, Intel Xeon)."]}